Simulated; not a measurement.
{"formula": "Cr4Ga2CN", "space_group": "P-3m1", "property": "magnetocrystalline anisotropy and orbital moments", "method": {"name": "r²SCAN with spin–orbit coupling, in the projected form, by second variation, summed by tetrahedra, without the spins' canting", "program": "dft", "known_error": "On 20 ferromagnetic metals in our tests, given their measured structures and orders, it had the measured easy direction for 16 and the anisotropy constant within a factor of two for 10, but another order can reverse its sign. r²SCAN has no unique form for spins that can tilt. On 60 random magnets with small cells, in the DFT code but with smearing, older PAW data and coarser k-meshes, the spin–orbit part in its multicollinear form, which we trust less, differed from the projected form's by a median of 21%, and had the other sign for 6."}, "notes": ["The anisotropy is for 0 K, and includes the dipolar energy. We haven't tested the orbital moments against measurements.", "The remaining notes are on the crystal's structure and ground state.", "r²SCAN can give a metal moments that are too large, or that the real one lacks, and can choose the wrong order."], "caution": "The crystal's structure or ground state is in some doubt; see the notes after the results.", "structure": {"cell": {"a": 2.888, "c": 12.897}, "sites": [["Cr", "2d", "1/3", "2/3", 0.0879], ["Cr", "2d", "1/3", "2/3", 0.4101], ["Ga", "2d", "1/3", "2/3", 0.7523], ["C", "1a", 0, 0, 0], ["N", "1b", 0, 0, 0.5]], "relaxed_in": "r²SCAN", "starting_structure": "a calculated one, made by putting other elements into a structure from the Materials Project or the Crystallography Open Database and relaxing it with the learned potential PET-OMat"}, "values": {"anisotropy_constant_MJ_per_m3": 0.64, "anisotropy_energy_meV_per_magnetic_atom": 0.093, "easy_axis": "[2 4 −3]", "hard_axis": "[0.50 1 0.05]", "direction_is_clear_of_the_k_point_error": true, "orbital_moments_μB": {"spins along [2 4 −3]": {"Cr1": -0.014, "Cr2": -0.018}, "spins along a": {"Cr1": -0.012, "Cr2": -0.016}}}, "ground_state": {"method": "r²SCAN", "program": "dft", "energy_above_hull_meV_per_atom": 23, "magnetic_order": "antiferromagnetic"}, "notes_on_the_results": {"notes": ["In the calculated order, spins are opposed in 1/3 of the Cr1–Cr1 pairs at 2.81 Å and in 1/3 of the Cr2–Cr2 pairs at 2.86 Å. An element's sites are numbered as they come in the structure. The real crystal's pattern can be another.", "Spin–orbit coupling is added to the collinear state by second variation. In r²SCAN the spin moments within atomic spheres are Cr1 ±1.82, Cr2 ±2.22 μB.", "The easiest direction is [2 4 −3]. Spins along a cost 0.093 meV per magnetic atom more, and along [0.50 1 0.05], the hardest, 0.164. The barrier between the first two is K = 0.64 MJ/m³, to within about 0.01 from the k-points and how they are summed. The order has less symmetry than the crystal, and this is for the domain whose spins are reversed by the shortest step along [110] and kept by that along a.", "In meV per magnetic atom, the energy along a less that along [2 4 −3] is made of +0.104 from spin–orbit coupling in second variation with smearing, +0.001 from removing the smearing and −0.013 from the dipolar fields between the atoms (without a sample's shape). Half the change in each element's spin–orbit energy is Cr +0.077, Ga +0.028, C +0.000, N +0.000. That splits what two elements cause together equally between them, and would add up to the first part if second order were exact.", "Orbital moments are means over a site's atoms, projected on orthogonalised (Löwdin) atomic orbitals, in second variation, and positive where parallel to the atom's spin.", "The dipolar part is summed over the spin density of the run without spin–orbit coupling. It leaves out each atom's field on itself, taking an atom to be all the points that lie nearest to it. With touching spheres as the atoms, it would be −0.010 meV per magnetic atom, in place of −0.013.", "In its projected form, r²SCAN sees the spin density only along the direction that is being tested, so a tilt of the spins away from that direction has no exchange field. Symmetry lets the spins cant when they lie along some of these directions. The projected form leaves out the energy of that canting, which can exceed the whole anisotropy, and reverse its sign.", "The finest k-mesh has 2,184 points. The directions' energies are summed on it by tetrahedra, which have no smearing but converge more slowly with the k-mesh. The density, the spin and orbital moments and the elements' shares have a Gaussian smearing of 0.1 eV. The PAW data and the cutoff, of 561 eV, are the defaults of the DFT code.", "The remaining notes are on the crystal's structure and ground state.", "In its magnetic order, a distortion strains the crystal by up to 2.1% and shifts atoms by up to 0.05 Å, which is averaged out in the structure that is given."]}, "run_times": {"this_property": ["r²SCAN single point (16 atoms, 273 k-points, spin-polarised): 19 s on 8 vCPUs (Intel Xeon).", "NumPy and SciPy, dipolar sum over the spin density: 4 s on 8 vCPUs (Intel Xeon).", "r²SCAN single point with force-theorem magnetic anisotropy, continued from the converged state (16 atoms, 273 k-points, 2,184-point k-mesh for the non-self-consistent bands, spin-polarised): 5.5 min on 8 vCPUs (Intel Xeon).", "Together these used 47 vCPU-minutes."]}}